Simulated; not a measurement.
{"formula": "MgAu4Bi5", "space_group": "C2/m", "property": "electric field gradients and quadrupole couplings", "method": {"name": "r²SCAN+rVV10", "program": "dft", "known_error": "These runs use's own PAW data, which differ from the ground state's."}, "notes": ["Spin–orbit coupling is left out, which can move the gradients at and beside Au and Bi. In our tests it moved some heavy elements' by next to nothing, and Bi's in Bi₂Se₃ by over half."], "caution": "Some of these results are doubtful; see the notes after them.", "values": {"sites": {"Mg": {"Vzz_1e21_V_per_m2": 1.16, "asymmetry": 0.65, "isotope": "25Mg", "quadrupole_coupling_size_MHz": 5.58, "highest_NQR_line_MHz": 1.57}, "Au1": {"Vzz_1e21_V_per_m2": 22.1, "asymmetry": 0.71, "isotope": "197Au", "quadrupole_coupling_size_MHz": 292, "highest_NQR_line_MHz": 158}, "Au2": {"Vzz_1e21_V_per_m2": -17.8, "asymmetry": 0.05, "isotope": "197Au", "quadrupole_coupling_size_MHz": 235, "highest_NQR_line_MHz": 118}, "Bi1": {"Vzz_1e21_V_per_m2": -50.8, "asymmetry": 0.48, "Vzz_axis": "at 59° to its shortest bond (to Au)", "isotope": "209Bi", "quadrupole_coupling_size_MHz": 519, "highest_NQR_line_MHz": 84.8}, "Bi2": {"Vzz_1e21_V_per_m2": 24.7, "asymmetry": 0.2, "Vzz_axis": "at 82° to its shortest bond (to Au)", "isotope": "209Bi", "quadrupole_coupling_size_MHz": 252, "highest_NQR_line_MHz": 41.9}, "Bi3": {"Vzz_1e21_V_per_m2": -20.4, "asymmetry": 0.53, "Vzz_axis": "along b", "isotope": "209Bi", "quadrupole_coupling_size_MHz": 208, "highest_NQR_line_MHz": 33.9}}}, "structure": {"cell": {"a": 17.111, "b": 4.442, "c": 7.345, "beta": 108.74}, "sites": [["Mg", "2a", 0, 0, 0], ["Au", "4i", 0.1567, 0, 0.2659], ["Au", "4i", 0.5101, 0, 0.7838], ["Bi", "2c", 0, 0, 0.5], ["Bi", "4i", 0.3304, 0, -0.0399], ["Bi", "4i", 0.3463, 0, 0.488]], "relaxed_in": "r²SCAN+rVV10", "starting_structure": "a calculated one from the Alexandria database"}, "ground_state": {"method": "r²SCAN+rVV10", "program": "dft", "energy_above_hull_meV_per_atom": 125, "magnetic_order": "none"}, "notes_on_the_results": {"notes": ["The gradients are for atoms at rest. Vzz is the tensor's principal value of largest size. A coupling is the size of eQVzz/h, for the isotope's tabulated quadrupole moment Q (Stone, IAEA, INDC(NDS)-0833, 2021, and for Bi arXiv:2503.19488). A site's number counts its element's sites in the structure's order.", "By Löwdin's projections in the DFT code, Bi1's p orbital along the axis of Vzz holds 1.30 electrons, and the two across it 1.01 each on average; Bi2's p orbital along the axis of Vzz holds 1.02 electrons, and the two across it 1.16 each on average; Bi3's p orbital along the axis of Vzz holds 1.15 electrons, and the two across it 1.07 each on average. These counts move charge from anions to cations, so they compare only between sites with like neighbours, and to about 0.03 electron. In our tests such counts followed large changes of a gradient, but not always those of about 10%.", "The gradient at Au1 and Au2 is less sure than the known error says. Those of linear gold(I) were 11 to 38% too small, and those of square-planar gold(III) up to 1.9 mm/s off, most of all where the measured one is near zero.", "At Mg, Au1 and Au2, a coarser mesh of k-points may change the gradient by up to a quarter, or by 0.04 × 10²¹ V/m² where it is small.", "The remaining notes are on the crystal's structure and ground state.", "The crystal's relaxation moved far from the starting structure."]}, "run_times": {"this_property": ["r²SCAN+rVV10 single point with electric field gradients (10 atoms, 1,617 k-points): 2.0 min on 16 vCPUs (Intel Xeon).", "r²SCAN+rVV10 single point with electric field gradients on a coarser k-mesh as a check (10 atoms, 768 k-points): 59 s on 16 vCPUs (Intel Xeon).", "r²SCAN+rVV10 single point (10 atoms, 405 k-points): 34 s on 16 vCPUs (Intel Xeon).", "Together these used 56 vCPU-minutes."]}}